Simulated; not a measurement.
{"formula": "Li4Ni3Mn3Te2O16", "space_group": "Cm", "property": "Bader charges", "method": {"name": "r²SCAN+U (U = 2.4 eV on Ni and 1.7 eV on Mn), with Bader's analysis of the density", "program": "our DFT code", "known_error": "In our tests on over 100 crystals, our DFT code's and VASP's mean charges of an element differed by 0.01 e in the median, and by about 0.3 e at most, in perchlorates, where our DFT code's match a calculation with all the electrons."}, "notes": ["Sites are numbered by element in the order of the structure's list, and are given only where an element's atoms differ by 0.05 e or more.", "A Bader charge is not an oxidation state: in a salt it's usually smaller, and in an alloy it also counts how the atoms share the space.", "Our own script averages the atoms' charges, and gives any maximum of the density on a bond between two like atoms of a non-metal or metalloid to those atoms.", "The values leave out spin–orbit coupling.", "The remaining notes are on the crystal's structure and ground state.", "In our tests on oxides, the gap in r²SCAN with a U missed measured ones by 0.5 eV on average, and was about as often too wide as too narrow.", "r²SCAN+U can choose the wrong magnetic order, or give one to a crystal that really has none."], "caution": "The crystal's structure or ground state is in some doubt; see the notes after the results.", "values": {"mean_charges_e": {"Li": 0.9, "Ni": 1.33, "Mn": 1.89, "Te": 3.37, "O": -1.25}, "charges_of_unlike_sites_e": {"Mn1": 2.0, "Mn2": 1.84, "O1": -1.23, "O2": -1.23, "O3": -1.3, "O4": -1.2, "O5": -1.27, "O6": -1.29, "O7": -1.21, "O8": -1.27, "O9": -1.24, "O10": -1.27, "O11": -1.21, "O12": -1.29}, "mean_basin_volumes_Å3": {"Li": 3.0, "Ni": 8.7, "Mn": 7.5, "Te": 8.9, "O": 13.0}}, "structure": {"cell": {"a": 10.179, "b": 5.863, "c": 9.588, "beta": 91.29}, "sites": [["Li", "2a", 0, 0, 0], ["Li", "2a", 0.0022, 0, 0.5057], ["Li", "2a", 0.3304, 0, 0.4336], ["Li", "2a", 0.6621, 0, 0.9251], ["Ni", "2a", 0.8283, 0, 0.2316], ["Ni", "4b", 0.4192, 0.2453, 0.7288], ["Mn", "2a", 0.1749, 0, 0.7313], ["Mn", "4b", 0.0834, 0.2538, 0.2296], ["Te", "2a", 0.3365, 0, 0.999], ["Te", "2a", 0.6725, 0, 0.5039], ["O", "2a", 0.0091, 0, 0.3157], ["O", "2a", 0.0145, 0, 0.8164], ["O", "2a", 0.1773, 0, 0.104], ["O", "2a", 0.3246, 0, 0.6307], ["O", "2a", 0.481, 0, 0.8737], ["O", "2a", 0.5161, 0, 0.3842], ["O", "2a", 0.6537, 0, 0.1331], ["O", "2a", 0.8366, 0, 0.6023], ["O", "4b", 0.0958, 0.2505, 0.6136], ["O", "4b", 0.2378, 0.2761, 0.3686], ["O", "4b", 0.2538, 0.2168, 0.8635], ["O", "4b", 0.4149, 0.2473, 0.1058]], "relaxed_in": "r²SCAN+U (U = 2.4 eV on Ni and 1.7 eV on Mn)", "starting_structure": "a calculated one from the Materials Project"}, "ground_state": {"method": "r²SCAN+U", "program": "our DFT code", "energy_above_hull_meV_per_atom": 11, "magnetic_order": "ferrimagnetic", "kind_of_order_is_decided_in_this_method": false}, "notes_on_the_results": {"notes": ["The remaining notes are on the crystal's structure and ground state.", "The magnetic order is undecided, since the lowest states are too close to rank with confidence.", "The gap depends on the order: in r²SCAN+U and on the same k-points, another state, with opposed spins and no net moment, has a gap that is 0.08 eV wider."]}, "run_times": {"this_property": ["Our DFT code, r²SCAN+U single point with Bader charges (28 atoms, 160 k-points, spin-polarised): 2.5 min on 16 vCPUs (Intel Xeon)."]}}